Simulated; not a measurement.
{"formula": "Ti2FeNiPt2Al2", "space_group": "P-4m2", "property": "plasma frequency and Fermi velocity", "method": {"name": "r²SCAN", "program": "The DFT code and BoltzTraP2 26.3.1", "known_error": "In our tests on 28 metals, its plasma frequencies missed the measured ones by 13% in the median and were mostly too high, most of all in the magnets Fe and FeSn, at 1.7 and 2.6 times the measured."}, "notes": ["BoltzTraP2 interpolated the bands from 100 irreducible k-points. The sums over the Fermi surface are at 300 K, without spin–orbit coupling. The plasma frequency is Drude's, unscreened. All electrons are taken to have one mean free path λ, which isn't calculated. Correlations that make electrons heavier are left out.", "These are the figures of the magnetic order that is given, and can change much with that order.", "The remaining notes are on the crystal's structure and ground state.", "r²SCAN can give a metal moments that are too large, or that the real one lacks, and can choose the wrong order."], "values": {"plasma_frequency_eV": 3.43, "rms_fermi_velocity_1e5_m_per_s": 3.53, "resistivity_times_mean_free_path_1e-16_ohm_m2": 15.3, "lowest_plasma_frequency_eV": 3.41, "highest_plasma_frequency_eV": 3.47, "resistivity_times_mean_free_path_along_best_axis_1e-16_ohm_m2": 14.9, "resistivity_times_mean_free_path_along_worst_axis_1e-16_ohm_m2": 15.5}, "structure": {"cell": {"a": 4.282, "c": 6.075}, "sites": [["Ti", "2g", 0, 0.5, 0.2488], ["Fe", "1a", 0, 0, 0], ["Ni", "1c", 0.5, 0.5, 0.5], ["Pt", "1b", 0.5, 0.5, 0], ["Pt", "1d", 0, 0, 0.5], ["Al", "2g", 0, 0.5, 0.7489]], "relaxed_in": "r²SCAN", "starting_structure": "a calculated one from the Open Quantum Materials Database"}, "ground_state": {"method": "r²SCAN", "program": "dft", "energy_above_hull_meV_per_atom": 0, "magnetic_order": "antiferromagnetic"}, "notes_on_the_results": {"notes": ["The plasma frequency is 3.41 eV in the ab plane and 3.47 along c, with a root mean square of 3.43. On their own k-mesh, these sums have 0.50 states per eV and atom at the Fermi level.", "The resistivity times λ is 15.5 × 10⁻¹⁶ Ω m² in the ab plane and 14.9 along c, with a harmonic mean of 15.3."]}, "run_times": {"this_property": ["r²SCAN single point with band energies, 3 runs (16 atoms, 392 k-points, spin-polarised): from 36 s (bands at 45 k-points) to 95 s (bands at 320 k-points) on 16 vCPUs (AMD EPYC), summing to 3.0 min.", "BoltzTraP2, band interpolation and Boltzmann transport, 2 runs (16 atoms, 24 bands): 4 s (45 irreducible k-points) and 4 s (100 irreducible k-points) on 4 vCPUs (AMD EPYC).", "Together these used 49 vCPU-minutes."]}}